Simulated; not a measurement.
{"fragment": "Ni(EtCp)2", "formula": "NiC14H18", "covered_by": "I*, 6 in the cell, or 3.9 a nm²", "abbreviations": {"EtCp": "ethylcyclopentadienyl, C7H9"}, "face": "NiSi(111)", "about": "Part of a network of reactions for the thermal atomic layer deposition of NiSi on itself. The slab was cut from the crystal at rev-vdW-DF2's lattice (a = 5.156, b = 3.364, c = 5.600 Å), and is 8.2 Å thick, with its lowest 57% of atoms held and Ni and Si outermost. In rev-vdW-DF2 it had the lowest surface energy, by only 1 to 3%, of 39 endings of 9 low-index faces that aren't polar, each in its smallest cell, at chemical potentials midway between those of the film's equilibria with its two neighbouring solids. In rev-vdW-DF2's tests of this slab with Cl, CO and an adatom, a finer k-mesh than the energies' moved an energy of adsorption by up to 0.01 eV (0.8%), a wider cell (where the site was the same) by 0.009 eV (0.7%), and more held layers by 0.03 eV (2.3%), where the percentages are of those energies' mean size.", "method": "Plane-wave PAW DFT in our DFT code. rev-vdW-DF2 made the structures and vibrations, from starts that learned potentials proposed, and r²SCAN+rVV10, optB88-vdW and RPBE are single points on those structures. optB88-vdW is close kin to rev-vdW-DF2, so their agreement shows little. RPBE has no dispersion, so it binds large fragments too weakly, to the slab and to each other. A star marks what is adsorbed. Energies are electronic, with no zero-point energy unless they say so. PET-MAD ran with D3 dispersion. The slab is Ni56Si64, with its lowest 68 atoms held, in a cell of 1.54 nm² by 30 Å, with a dipole correction. Its k-mesh is 2×2 shifted for structures and 3×3 shifted for energies, which are extrapolated from a Gaussian smearing of 0.2 eV. Each energy had a search for lower electronic states. rev-vdW-DF2's also tested for a magnet, and the other methods have spin only where it found one. In a bond or a structure the slab's atoms are marked (s) and the layer's (l), and z is from the slab's highest atom under the layer alone. Atoms count as bonded within 1.22 times the sum of their covalent radii plus 0.1 Å, and hollows of different stacking aren't told apart. Wavenumbers are with the slab held still, so by the reduced mass the stretch of a bond to one of its atoms is too low, by up to about half where that atom is much the lighter. The layer is held still too, so the stretch of a heavy atom's bond to one of its light atoms can be several times too low. The layer's copies are spectators, and whatever the equation names is added to them. Every structure has that same count, which stay whole on the slab but are arranged anew, and its energy is taken against the layer alone, as its own search arranged it, which needn't be the lowest way. What is added can squeeze the spectators into the rest of a small cell, which can cost more than on a wide face at this coverage. Only a metal atom that is added, bare or in a complex, may bond to spectators, and not if one of its ligands is their like. Any other bond to one counts as another species, and so as another step. Whether such a layer would form, or last at a process's temperature, isn't tested here.", "the_layer_alone_in_rev-vdW-DF2": {"copies_by_their_bonds": {"I to 1 Si": 4, "I to 1 Ni and 1 Si": 2}}, "known_errors": ["Against 9 binding energies of H, O and small molecules on Ru, Rh and Ir, derived from measurements, the mean absolute error was 0.33 eV (29% of the mean size) in rev-vdW-DF2, 0.49 (43%) in r²SCAN+rVV10, 0.33 (29%) in optB88-vdW and 0.29 (25%) in RPBE. In rev-vdW-DF2, all of them were too strong. RPBE's error is mostly that of NH₃ and two alkanes, which it binds too weakly or not at all. In rev-vdW-DF2, 7 differences between them of over 0.2 eV (0.61 on average) were 25% off, and 100% had the right sign. So rev-vdW-DF2 missed our pass mark (0.2 eV and 25%, with differences under 50% off and 85% right in sign). Trends between faces are barely tested. No measured case had a halogen, a precursor or a large ligand, or was on Mo or a compound.", "In all 26 whole reactions that were checked against tabulated enthalpies (of metal halides, carbonyls and RuO₄), all four methods put the way from the gaseous precursor to the film too far uphill, by a mean 1.6 to 1.9 eV a molecule (47% to 57% of the mean size). Their spread doesn't show this error, and how it's shared among the steps is unknown.", "That check is of clean faces. Among spectators only two values were checked, water's binding among O on Ru and CO's barrier to burning among O on Rh (with 0.44 of a layer, against the measured 0.5), and the mean absolute error was 0.18 eV (20% of the mean size) in rev-vdW-DF2, 0.33 (37%) in r²SCAN+rVV10, 0.18 (21%) in optB88-vdW and 0.27 (30%) in RPBE. These are too few for a pass.", "A lower arrangement may exist. A fragment that is no step's reactant has seldom had such a start.", "Of 161 random states and tops on covered faces, a search twice as long from another seed found one lower by over 0.1 eV for 29 (18%), by 1.12 eV at most, and only a higher one for 25. It found one for 1 of the 2 that had none.", "In 14 random cases with no spin in the narrower cells, VASP's r²SCAN+rVV10 gave the saddles' heights over their two ends within 0.008 eV of this program's on average (1.0% of their mean size), and 0.04 eV at worst."], "search": "The learned potential PET-MAD relaxed 56 starts, and then 32 changes to the lowest. The starts brought the free molecule down onto the layer or into a hole in it, or took its poses from the clean face, so a lower form may lie behind a barrier. Another learned potential relaxed the lowest again. DFT relaxed 5 of the proposed structures.", "reaction": "Ni(EtCp)2(g) → Ni(EtCp)2*", "its_energy_eV": {"covered": {"rev-vdW-DF2": -1.79, "r²SCAN+rVV10": -1.62, "optB88-vdW": -1.94, "RPBE": 0.37, "range": "2.31 eV, 162% of their mean size (0.32 eV without RPBE)", "signs": "differ, but only by RPBE's"}, "clean": {"rev-vdW-DF2": -2.15, "r²SCAN+rVV10": -2.03, "optB88-vdW": -2.21, "RPBE": -0.59}}, "rise_from_the_clean_face_eV": {"rev-vdW-DF2": 0.36, "r²SCAN+rVV10": 0.41, "optB88-vdW": 0.27, "RPBE": 0.96, "range": "0.69 eV, 138% of their mean size (0.14 eV without RPBE)", "signs": "agree"}, "in_rev-vdW-DF2": {"bonded": "C to 1 Si (×2)", "bonded_on_the_clean_face": "C to 1 Si (×2)", "bonds_to_the_slab_Å": {"C30–Si(s)": [2.01], "C32–Si(s)": [1.97]}, "own_bonds_Å": {"C2–C6": 1.53, "Ni1–C9": 2.1, "C6–C9": 1.5, "Ni1–C10": 2.14, "C9–C10": 1.44, "Ni1–C12": 2.13, "C10–C12": 1.42, "Ni1–C14": 2.07, "C12–C14": 1.44, "Ni1–C16": 2.1, "C9–C16": 1.44, "C14–C16": 1.43, "C18–C22": 1.52, "Ni1–C25": 2.04, "C22–C25": 1.5, "Ni1–C26": 1.94, "C25–C26": 1.43, "Ni1–C28": 2.0, "C26–C28": 1.43, "C28–C30": 1.5, "C25–C32": 1.51, "C30–C32": 1.55}, "bader_charge_e": -0.85, "bader_charges_e": {"Ni1": 0.57, "C2": 0.03, "C6": 0.07, "C9": -0.1, "C10": -0.11, "C12": -0.1, "C14": -0.12, "C16": -0.12, "C18": 0.03, "C22": 0.05, "C25": -0.09, "C26": -0.12, "C28": -0.12, "C30": -0.51, "C32": -0.55}, "work_function_eV": {"the_layer_alone": 4.93, "with_it": 4.5}, "to_the_nearest_spectators_Å": ["H27–I(l) 3.05", "H23–I(l) 3.07", "H8–I(l) 3.32"], "structure_Å": "Ni1 0.00 0.00 4.22; C2 -3.11 2.16 5.16; H3 -3.28 1.31 4.49; H4 -3.40 1.85 6.18; H5 -3.79 2.97 4.85; C6 -1.66 2.63 5.11; H7 -1.52 3.48 5.81; H8 -1.44 3.04 4.11; C9 -0.65 1.58 5.45; C10 -0.90 0.33 6.14; H11 -1.87 -0.04 6.45; C12 0.34 -0.35 6.29; H13 0.48 -1.32 6.76; C14 1.37 0.47 5.71; H15 2.42 0.22 5.66; C16 0.76 1.67 5.23; H17 1.27 2.50 4.74; C18 1.42 -3.31 4.01; H19 1.01 -2.93 4.96; H20 2.25 -4.00 4.25; H21 0.64 -3.89 3.51; C22 1.92 -2.17 3.13; H23 2.30 -2.60 2.18; H24 2.81 -1.68 3.58; C25 0.91 -1.13 2.78; C26 -0.51 -1.29 2.88; H27 -1.06 -2.18 3.19; C28 -1.07 -0.02 2.54; H29 -2.14 0.20 2.56; C30 -0.11 0.77 1.69; H31 0.01 1.81 2.02; C32 1.22 -0.03 1.79; H33 2.06 0.61 2.09; Si(s) -0.86 1.04 -0.15; Si(s) 1.75 -0.71 0.02; I(l) -3.84 -3.14 2.41; I(l) 5.15 -3.75 2.14; I(l) 0.54 5.12 2.44"}, "run_times": ["a search for a fragment's layers with the learned potential PET-MAD (136 atoms): 3,030 s on 16 vCPUs (AMD EPYC).", "anneals by molecular dynamics, and relaxations with a learned potential, and not DFT (126 atoms): 107 s on one shared H100.", "relaxations with a learned potential, and not DFT, 2 runs (126 to 159 atoms): 1 to 3 s each on one shared H100.", "rev-vdW-DF2 relaxation of a slab in our DFT code, 9 runs (126 to 159 atoms): 106 to 1,188 s each on 16 vCPUs (AMD EPYC, Intel Xeon).", "rev-vdW-DF2 single point on a slab in our DFT code, with a search for lower electronic states, 5 runs (126 to 159 atoms): 74 to 2,629 s each on 16 vCPUs (AMD EPYC, Intel Xeon).", "a search for a fragment's poses with the learned potential PET-MAD (153 atoms): 2,976 s on 16 vCPUs (AMD EPYC).", "a search for a fragment's poses among spectators with the learned potential PET-MAD (159 atoms): 527 s on 16 vCPUs (AMD EPYC).", "r²SCAN+rVV10 single point on a slab in our DFT code, with a search for lower electronic states, 2 runs (126 to 159 atoms): 509 to 1,015 s each on 16 vCPUs (Intel Xeon).", "optB88-vdW single point on a slab in our DFT code, with a search for lower electronic states, 2 runs (126 to 159 atoms): 118 to 275 s each on 16 vCPUs (AMD EPYC, Intel Xeon).", "RPBE single point on a slab in our DFT code, with a search for lower electronic states, 2 runs (126 to 159 atoms): 74 to 137 s each on 16 vCPUs (AMD EPYC, Intel Xeon).", "rev-vdW-DF2 force constants of an adsorbate by finite differences in our DFT code, 6 runs (159 atoms): 995 to 1,972 s each on 16 vCPUs (AMD EPYC, Intel Xeon)."]}